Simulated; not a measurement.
{"formula": "C20H19F", "space_group": "P-1", "property": "band gap", "method": {"name": "HSE06, without phonons or spin–orbit coupling, but for the values that name the coupling", "program": "dft", "known_error": ""}, "notes": ["HSE06's band edges were sought on its k-mesh, at points where the ground state's bands lie at or near their edges, and where its own levels pointed to a narrower gap. So a place that symmetry doesn't fix is usually taken from those bands, and is only rough.", "Coordinates of k are in the reciprocal axes of the conventional cell."], "values": {"band_gap_eV": 3.87, "gap_type": "indirect, but nearly direct", "valence_top_at": "near k = (−0.22, 0.33, 0.39)", "conduction_bottom_at": "near k = (−0.03, 0.23, 0.21)", "least_direct_gap_eV": 3.88, "least_direct_gap_at": "near k = (−0.03, 0.23, 0.21)", "band_gap_with_spin_orbit_eV": 3.87}, "structure": {"cell": {"a": 7.454, "b": 9.104, "c": 10.884, "alpha": 97.56, "beta": 110.26, "gamma": 93.31}, "sites": [["C", "2i", 0.0427, 0.2945, 0.4587], ["C", "2i", 0.046, 0.1912, 0.354], ["C", "2i", 0.0898, 0.934, 0.6969], ["C", "2i", 0.0933, 0.0402, 0.8157], ["C", "2i", 0.0966, 0.7279, 0.4852], ["C", "2i", 0.1233, 0.3177, 0.8761], ["C", "2i", 0.1809, 0.1939, 0.8178], ["C", "2i", 0.1991, 0.4613, 0.8849], ["C", "2i", 0.2019, 0.9815, 0.9449], ["C", "2i", 0.2323, 0.9553, 0.6426], ["C", "2i", 0.2324, 0.8519, 0.5354], ["C", "2i", 0.3251, 0.2183, 0.7648], ["C", "2i", 0.3405, 0.4862, 0.8306], ["C", "2i", 0.3825, 0.0834, 0.7028], ["C", "2i", 0.4028, 0.3655, 0.7681], ["C", "2i", 0.4167, 0.6465, 0.8413], ["C", "2i", 0.4193, 0.3333, 0.21], ["C", "2i", 0.4373, 0.9294, 0.2941], ["C", "2i", 0.4579, 0.4455, 0.3348], ["C", "2i", 0.4584, 0.6027, 0.3014], ["H", "2i", 0.0546, 0.9531, 0.1887], ["H", "2i", 0.0968, 0.6493, 0.4011], ["H", "2i", 0.1489, 0.3915, 0.4983], ["H", "2i", 0.1536, 0.2079, 0.3093], ["H", "2i", 0.1338, 0.8724, 0.9457], ["H", "2i", 0.1494, 0.5533, 0.9336], ["H", "2i", 0.2027, 0.0582, 0.0312], ["H", "2i", 0.2969, 0.7036, 0.7851], ["H", "2i", 0.2825, 0.3503, 0.1357], ["H", "2i", 0.3506, 0.9703, 0.9536], ["H", "2i", 0.3391, 0.8703, 0.4904], ["H", "2i", 0.3112, 0.6162, 0.2386], ["H", "2i", 0.3217, 0.8408, 0.2454], ["H", "2i", 0.3489, 0.4277, 0.3791], ["H", "2i", 0.4008, 0.0321, 0.3374], ["H", "2i", 0.4059, 0.2188, 0.2285], ["H", "2i", 0.4033, 0.5685, 0.5913], ["H", "2i", 0.4602, 0.6999, 0.9451], ["H", "2i", 0.4935, 0.6855, 0.3911], ["F", "2i", 0.0158, 0.7046, 0.0713]], "relaxed_in": "r²SCAN+rVV10", "starting_structure": "a measured one from the Crystallography Open Database"}, "ground_state": {"method": "r²SCAN+rVV10", "program": "dft", "energy_above_hull_meV_per_atom": 137, "band_gap_eV": 3.14, "magnetic_order": "none"}, "notes_on_the_results": {"notes": ["At their nearest, the two edges' k-points lie 0.18 Å⁻¹ apart.", "Spin–orbit coupling doesn't change the gap in r²SCAN on this structure, and so is taken not to change HSE06's.", "The remaining notes are on the crystal's structure and ground state.", "Its volume ends 8% smaller than in the measured structure from which it began. The calculation leaves out thermal and zero-point expansion."]}, "run_times": {"this_property": ["HSE06 single point with band energies (80 atoms, 12 k-points, bands at 8 k-points): 21 s on 32 vCPUs (AMD EPYC).", "r²SCAN single point, 2 runs (80 atoms): 14 s (60 k-points) and 21 s (18 k-points) on 16 vCPUs.", "r²SCAN single point with band energies, 3 runs (80 atoms, 18 k-points): from 7 s (bands at 15 k-points) to 16 s (bands at 77 k-points) on 16 vCPUs (AMD EPYC), summing to 34 s.", "r²SCAN+SOC single point with band energies (80 atoms, 18 k-points, with a search for the band edges over many further k-points): 28 s on 16 vCPUs (AMD EPYC).", "Together these used 37 vCPU-minutes.", "Of these, the runs added for a study of the band edges with spin–orbit coupling (methods run: r²SCAN, r²SCAN+SOC) used 26 vCPU-minutes.", "A calculation may also rest on runs that weren't added for it."]}}